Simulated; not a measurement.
{"formula": "BaCaGaF7", "space_group": "P2/c", "property": "infrared spectrum", "method": {"name": "r²SCAN, from the harmonic vibrations at Γ and the Born charges", "program": "dft", "known_error": "In our tests of r²SCAN on 200 measured infrared and Raman lines of 41 crystals, half of the frequencies were within 1.6% and nine in ten within 7%, soft ones worst, but no intensity was compared with a measurement."}, "notes": ["By symmetry, the optical modes are 29Ag + 31Bg, seen in Raman spectra alone; and 28Au + 29Bu, seen in infrared spectra alone.", "Only a few kinds of bond are examined in naming a mode's motion, so it may also stretch others.", "The lines are at their harmonic, transverse frequencies. Stability away from Γ wasn't calculated. Intensities are areas, averaged over directions and for a mole of the formula as it's written. A relative one has the largest as 100, and is null where symmetry forbids the line. Brackets give the direction of the field that is absorbed. Only the main shares of the kinetic energy are given.", "The remaining notes are on the crystal's structure and ground state.", "The gap of a halide in r²SCAN is typically 25 to 35% too narrow, by our tests."], "caution": "Some of these results are doubtful; see the notes after them.", "values": {"infrared_active_lines": 57, "strongest_line_cm-1": 295, "its_intensity_km_per_mol": 214, "total_intensity_km_per_mol": 2393, "highest_polar_longitudinal_frequency_cm-1": 581, "lines": [{"frequency_cm-1": 36, "symmetry": "Ag", "relative_intensity": null, "raman_active": true, "kinetic_energy": "F 46%, Ga 22%, Ba 17%", "motion": "shifts GaF₆ groups"}, {"frequency_cm-1": 38, "symmetry": "Bg", "relative_intensity": null, "raman_active": true, "kinetic_energy": "F 46%, Ga 22%, Ca 17%", "motion": "shifts GaF₆ groups"}, {"frequency_cm-1": 41, "symmetry": "Au (∥ b)", "relative_intensity": 1, "raman_active": false, "kinetic_energy": "Ba 66%, F 24%"}, {"frequency_cm-1": 42, "symmetry": "Bu (⊥ b)", "relative_intensity": 1, "raman_active": false, "kinetic_energy": "Ba 66%, F 24%"}, {"frequency_cm-1": 61, "symmetry": "Bg", "relative_intensity": null, "raman_active": true, "kinetic_energy": "F 49%, Ba 39%"}, {"frequency_cm-1": 67, "symmetry": "Ag", "relative_intensity": null, "raman_active": true, "kinetic_energy": "F 60%, Ba 40%"}, {"frequency_cm-1": 67, "symmetry": "Bg", "relative_intensity": null, "raman_active": true, "kinetic_energy": "F 54%, Ba 45%"}, {"frequency_cm-1": 69, "symmetry": "Ag", "relative_intensity": null, "raman_active": true, "kinetic_energy": "Ba 47%, F 42%"}, {"frequency_cm-1": 71, "symmetry": "Au (∥ b)", "relative_intensity": 11, "raman_active": false, "kinetic_energy": "F 56%, Ba 31%"}, {"frequency_cm-1": 71, "symmetry": "Bu (⊥ b)", "relative_intensity": 10, "raman_active": false, "kinetic_energy": "F 55%, Ba 30%"}, {"frequency_cm-1": 73, "symmetry": "Bu (⊥ b)", "relative_intensity": 2, "raman_active": false, "kinetic_energy": "F 81%", "motion": "turns GaF₆ groups"}, {"frequency_cm-1": 75, "symmetry": "Au (∥ b)", "relative_intensity": 0, "raman_active": false, "kinetic_energy": "F 79%", "motion": "turns GaF₆ groups"}, {"frequency_cm-1": 80, "symmetry": "Ag", "relative_intensity": null, "raman_active": true, "kinetic_energy": "F 55%, Ba 28%"}, {"frequency_cm-1": 81, "symmetry": "Bg", "relative_intensity": null, "raman_active": true, "kinetic_energy": "F 52%, Ba 33%"}, {"frequency_cm-1": 87, "symmetry": "Bg", "relative_intensity": null, "raman_active": true, "kinetic_energy": "Ba 51%, F 30%"}, {"frequency_cm-1": 90, "symmetry": "Au (∥ b)", "relative_intensity": 0, "raman_active": false, "kinetic_energy": "Ba 60%, F 27%"}, {"frequency_cm-1": 95, "symmetry": "Ag", "relative_intensity": null, "raman_active": true, "kinetic_energy": "Ba 84%"}, {"frequency_cm-1": 107, "symmetry": "Bg", "relative_intensity": null, "raman_active": true, "kinetic_energy": "Ba 40%, F 27%, Ga 27%"}, {"frequency_cm-1": 111, "symmetry": "Bu (⊥ b)", "relative_intensity": 38, "raman_active": false, "kinetic_energy": "F 55%, Ba 33%"}, {"frequency_cm-1": 117, "symmetry": "Bu (⊥ b)", "relative_intensity": 30, "raman_active": false, "kinetic_energy": "Ba 43%, F 41%"}, {"frequency_cm-1": 119, "symmetry": "Au (∥ b)", "relative_intensity": 10, "raman_active": false, "kinetic_energy": "F 41%, Ba 39%, Ga 17%"}, {"frequency_cm-1": 119, "symmetry": "Bg", "relative_intensity": null, "raman_active": true, "kinetic_energy": "F 48%, Ba 42%"}, {"frequency_cm-1": 120, "symmetry": "Ag", "relative_intensity": null, "raman_active": true, "kinetic_energy": "F 45%, Ba 43%"}, {"frequency_cm-1": 124, "symmetry": "Bg", "relative_intensity": null, "raman_active": true, "kinetic_energy": "F 76%", "motion": "turns GaF₆ groups"}, {"frequency_cm-1": 126, "symmetry": "Ag", "relative_intensity": null, "raman_active": true, "kinetic_energy": "F 82%", "motion": "turns GaF₆ groups"}, {"frequency_cm-1": 130, "symmetry": "Au (∥ b)", "relative_intensity": 16, "raman_active": false, "kinetic_energy": "F 80%", "motion": "turns GaF₆ groups"}, {"frequency_cm-1": 132, "symmetry": "Ag", "relative_intensity": null, "raman_active": true, "kinetic_energy": "F 68%"}, {"frequency_cm-1": 134, "symmetry": "Bg", "relative_intensity": null, "raman_active": true, "kinetic_energy": "F 74%"}, {"frequency_cm-1": 134, "symmetry": "Bu (⊥ b)", "relative_intensity": 12, "raman_active": false, "kinetic_energy": "F 65%, Ba 18%"}, {"frequency_cm-1": 140, "symmetry": "Au (∥ b)", "relative_intensity": 5, "raman_active": false, "kinetic_energy": "F 72%"}, {"frequency_cm-1": 141, "symmetry": "Bu (⊥ b)", "relative_intensity": 13, "raman_active": false, "kinetic_energy": "F 74%"}, {"frequency_cm-1": 145, "symmetry": "Ag", "relative_intensity": null, "raman_active": true, "kinetic_energy": "F 60%, Ga 30%", "motion": "shifts GaF₆ groups"}, {"frequency_cm-1": 147, "symmetry": "Bu (⊥ b)", "relative_intensity": 10, "raman_active": false, "kinetic_energy": "F 80%"}, {"frequency_cm-1": 150, "symmetry": "Au (∥ b)", "relative_intensity": 1, "raman_active": false, "kinetic_energy": "F 61%, Ga 19%, Ba 16%"}, {"frequency_cm-1": 150, "symmetry": "Bg", "relative_intensity": null, "raman_active": true, "kinetic_energy": "F 71%"}, {"frequency_cm-1": 165, "symmetry": "Ag", "relative_intensity": null, "raman_active": true, "kinetic_energy": "F 70%, Ga 23%"}, {"frequency_cm-1": 165, "symmetry": "Bg", "relative_intensity": null, "raman_active": true, "kinetic_energy": "Ca 55%, F 40%"}, {"frequency_cm-1": 166, "symmetry": "Au (∥ b)", "relative_intensity": 3, "raman_active": false, "kinetic_energy": "F 67%, Ga 23%"}, {"frequency_cm-1": 166, "symmetry": "Bu (⊥ b)", "relative_intensity": 4, "raman_active": false, "kinetic_energy": "Ca 56%, F 41%"}, {"frequency_cm-1": 181, "symmetry": "Bu (⊥ b)", "relative_intensity": 15, "raman_active": false, "kinetic_energy": "F 50%, Ca 43%"}, {"frequency_cm-1": 185, "symmetry": "Bg", "relative_intensity": null, "raman_active": true, "kinetic_energy": "F 52%, Ca 40%"}, {"frequency_cm-1": 188, "symmetry": "Au (∥ b)", "relative_intensity": 17, "raman_active": false, "kinetic_energy": "F 74%, Ca 24%"}, {"frequency_cm-1": 190, "symmetry": "Ag", "relative_intensity": null, "raman_active": true, "kinetic_energy": "F 71%, Ca 26%"}, {"frequency_cm-1": 201, "symmetry": "Bu (⊥ b)", "relative_intensity": 5, "raman_active": false, "kinetic_energy": "F 87%", "motion": "bends GaF₆ groups"}, {"frequency_cm-1": 205, "symmetry": "Au (∥ b)", "relative_intensity": 10, "raman_active": false, "kinetic_energy": "F 84%", "motion": "bends GaF₆ groups"}, {"frequency_cm-1": 208, "symmetry": "Bg", "relative_intensity": null, "raman_active": true, "kinetic_energy": "F 88%", "motion": "bends GaF₆ groups"}, {"frequency_cm-1": 210, "symmetry": "Au (∥ b)", "relative_intensity": 14, "raman_active": false, "kinetic_energy": "F 87%", "motion": "bends GaF₆ groups"}, {"frequency_cm-1": 211, "symmetry": "Bu (⊥ b)", "relative_intensity": 5, "raman_active": false, "kinetic_energy": "F 78%, Ca 20%", "motion": "bends GaF₆ groups"}, {"frequency_cm-1": 212, "symmetry": "Ag", "relative_intensity": null, "raman_active": true, "kinetic_energy": "F 84%", "motion": "bends GaF₆ groups"}, {"frequency_cm-1": 214, "symmetry": "Ag", "relative_intensity": null, "raman_active": true, "kinetic_energy": "F 87%", "motion": "bends GaF₆ groups"}, {"frequency_cm-1": 216, "symmetry": "Bg", "relative_intensity": null, "raman_active": true, "kinetic_energy": "F 76%, Ca 19%", "motion": "bends GaF₆ groups"}, {"frequency_cm-1": 216, "symmetry": "Ag", "relative_intensity": null, "raman_active": true, "kinetic_energy": "F 91%", "motion": "bends GaF₆ groups"}, {"frequency_cm-1": 217, "symmetry": "Au (∥ b)", "relative_intensity": 9, "raman_active": false, "kinetic_energy": "F 90%", "motion": "bends GaF₆ groups"}, {"frequency_cm-1": 220, "symmetry": "Bg", "relative_intensity": null, "raman_active": true, "kinetic_energy": "F 89%", "motion": "bends GaF₆ groups"}, {"frequency_cm-1": 221, "symmetry": "Bu (⊥ b)", "relative_intensity": 4, "raman_active": false, "kinetic_energy": "F 90%", "motion": "bends GaF₆ groups"}, {"frequency_cm-1": 228, "symmetry": "Bu (⊥ b)", "relative_intensity": 35, "raman_active": false, "kinetic_energy": "Ca 51%, F 44%"}, {"frequency_cm-1": 233, "symmetry": "Bg", "relative_intensity": null, "raman_active": true, "kinetic_energy": "F 51%, Ca 40%"}, {"frequency_cm-1": 236, "symmetry": "Bu (⊥ b)", "relative_intensity": 84, "raman_active": false, "kinetic_energy": "Ca 54%, F 38%"}, {"frequency_cm-1": 239, "symmetry": "Au (∥ b)", "relative_intensity": 52, "raman_active": false, "kinetic_energy": "Ca 52%, F 33%"}, {"frequency_cm-1": 240, "symmetry": "Ag", "relative_intensity": null, "raman_active": true, "kinetic_energy": "Ca 54%, F 39%"}, {"frequency_cm-1": 243, "symmetry": "Bg", "relative_intensity": null, "raman_active": true, "kinetic_energy": "Ca 49%, F 42%"}, {"frequency_cm-1": 268, "symmetry": "Bu (⊥ b)", "relative_intensity": 15, "raman_active": false, "kinetic_energy": "F 79%", "motion": "bends GaF₆ groups"}, {"frequency_cm-1": 274, "symmetry": "Bg", "relative_intensity": null, "raman_active": true, "kinetic_energy": "F 81%", "motion": "bends GaF₆ groups"}, {"frequency_cm-1": 274, "symmetry": "Au (∥ b)", "relative_intensity": 0, "raman_active": false, "kinetic_energy": "F 75%, Ga 17%", "motion": "bends GaF₆ groups"}, {"frequency_cm-1": 277, "symmetry": "Ag", "relative_intensity": null, "raman_active": true, "kinetic_energy": "F 76%, Ga 18%", "motion": "bends GaF₆ groups"}, {"frequency_cm-1": 277, "symmetry": "Bu (⊥ b)", "relative_intensity": 27, "raman_active": false, "kinetic_energy": "F 76%, Ga 23%", "motion": "bends GaF₆ groups"}, {"frequency_cm-1": 279, "symmetry": "Au (∥ b)", "relative_intensity": 2, "raman_active": false, "kinetic_energy": "F 80%, Ga 18%", "motion": "bends GaF₆ groups"}, {"frequency_cm-1": 288, "symmetry": "Ag", "relative_intensity": null, "raman_active": true, "kinetic_energy": "F 84%", "motion": "bends GaF₆ groups"}, {"frequency_cm-1": 290, "symmetry": "Bg", "relative_intensity": null, "raman_active": true, "kinetic_energy": "F 84%", "motion": "bends GaF₆ groups"}, {"frequency_cm-1": 295, "symmetry": "Bu (⊥ b)", "relative_intensity": 100, "raman_active": false, "kinetic_energy": "F 68%, Ga 27%", "motion": "bends GaF₆ groups"}, {"frequency_cm-1": 299, "symmetry": "Bu (⊥ b)", "relative_intensity": 3, "raman_active": false, "kinetic_energy": "F 78%", "motion": "bends GaF₆ groups"}, {"frequency_cm-1": 301, "symmetry": "Bg", "relative_intensity": null, "raman_active": true, "kinetic_energy": "F 78%", "motion": "bends GaF₆ groups"}, {"frequency_cm-1": 302, "symmetry": "Au (∥ b)", "relative_intensity": 0, "raman_active": false, "kinetic_energy": "F 85%", "motion": "bends GaF₆ groups"}, {"frequency_cm-1": 303, "symmetry": "Ag", "relative_intensity": null, "raman_active": true, "kinetic_energy": "F 85%", "motion": "bends GaF₆ groups"}, {"frequency_cm-1": 305, "symmetry": "Ag", "relative_intensity": null, "raman_active": true, "kinetic_energy": "F 87%", "motion": "bends GaF₆ groups"}, {"frequency_cm-1": 314, "symmetry": "Au (∥ b)", "relative_intensity": 43, "raman_active": false, "kinetic_energy": "F 68%, Ca 21%", "motion": "bends GaF₆ groups"}, {"frequency_cm-1": 315, "symmetry": "Bg", "relative_intensity": null, "raman_active": true, "kinetic_energy": "F 79%", "motion": "bends GaF₆ groups"}, {"frequency_cm-1": 319, "symmetry": "Bu (⊥ b)", "relative_intensity": 5, "raman_active": false, "kinetic_energy": "F 78%, Ca 16%", "motion": "bends GaF₆ groups"}, {"frequency_cm-1": 320, "symmetry": "Ag", "relative_intensity": null, "raman_active": true, "kinetic_energy": "F 63%, Ca 21%, Ga 16%", "motion": "bends GaF₆ groups"}, {"frequency_cm-1": 320, "symmetry": "Bg", "relative_intensity": null, "raman_active": true, "kinetic_energy": "F 64%, Ca 22%", "motion": "bends GaF₆ groups"}, {"frequency_cm-1": 321, "symmetry": "Bu (⊥ b)", "relative_intensity": 71, "raman_active": false, "kinetic_energy": "F 70%, Ca 17%", "motion": "bends GaF₆ groups"}, {"frequency_cm-1": 323, "symmetry": "Au (∥ b)", "relative_intensity": 37, "raman_active": false, "kinetic_energy": "F 91%", "motion": "bends GaF₆ groups"}, {"frequency_cm-1": 324, "symmetry": "Ag", "relative_intensity": null, "raman_active": true, "kinetic_energy": "F 92%", "motion": "bends GaF₆ groups"}, {"frequency_cm-1": 328, "symmetry": "Bg", "relative_intensity": null, "raman_active": true, "kinetic_energy": "F 76%, Ga 17%", "motion": "bends GaF₆ groups"}, {"frequency_cm-1": 341, "symmetry": "Au (∥ b)", "relative_intensity": 15, "raman_active": false, "kinetic_energy": "F 85%", "motion": "bends GaF₆ groups"}, {"frequency_cm-1": 350, "symmetry": "Bu (⊥ b)", "relative_intensity": 23, "raman_active": false, "kinetic_energy": "F 82%, Ca 17%"}, {"frequency_cm-1": 350, "symmetry": "Bg", "relative_intensity": null, "raman_active": true, "kinetic_energy": "F 82%, Ca 16%"}, {"frequency_cm-1": 351, "symmetry": "Au (∥ b)", "relative_intensity": 4, "raman_active": false, "kinetic_energy": "F 88%"}, {"frequency_cm-1": 353, "symmetry": "Ag", "relative_intensity": null, "raman_active": true, "kinetic_energy": "F 87%"}, {"frequency_cm-1": 364, "symmetry": "Bu (⊥ b)", "relative_intensity": 2, "raman_active": false, "kinetic_energy": "F 98%", "motion": "stretches Ga–F antisymmetrically"}, {"frequency_cm-1": 367, "symmetry": "Au (∥ b)", "relative_intensity": 0, "raman_active": false, "kinetic_energy": "F 97%"}, {"frequency_cm-1": 369, "symmetry": "Ag", "relative_intensity": null, "raman_active": true, "kinetic_energy": "F 97%"}, {"frequency_cm-1": 369, "symmetry": "Bg", "relative_intensity": null, "raman_active": true, "kinetic_energy": "F 96%", "motion": "stretches Ga–F antisymmetrically"}, {"frequency_cm-1": 379, "symmetry": "Ag", "relative_intensity": null, "raman_active": true, "kinetic_energy": "F 95%"}, {"frequency_cm-1": 381, "symmetry": "Au (∥ b)", "relative_intensity": 11, "raman_active": false, "kinetic_energy": "F 93%"}, {"frequency_cm-1": 385, "symmetry": "Bu (⊥ b)", "relative_intensity": 40, "raman_active": false, "kinetic_energy": "F 66%, Ca 32%"}, {"frequency_cm-1": 389, "symmetry": "Bg", "relative_intensity": null, "raman_active": true, "kinetic_energy": "F 97%", "motion": "stretches Ga–F antisymmetrically"}, {"frequency_cm-1": 396, "symmetry": "Ag", "relative_intensity": null, "raman_active": true, "kinetic_energy": "F 94%", "motion": "stretches Ga–F antisymmetrically"}, {"frequency_cm-1": 405, "symmetry": "Bu (⊥ b)", "relative_intensity": 6, "raman_active": false, "kinetic_energy": "F 97%", "motion": "stretches Ga–F antisymmetrically"}, {"frequency_cm-1": 408, "symmetry": "Au (∥ b)", "relative_intensity": 0, "raman_active": false, "kinetic_energy": "F 98%", "motion": "stretches Ga–F antisymmetrically"}, {"frequency_cm-1": 415, "symmetry": "Bg", "relative_intensity": null, "raman_active": true, "kinetic_energy": "F 67%, Ca 32%"}, {"frequency_cm-1": 473, "symmetry": "Bu (⊥ b)", "relative_intensity": 41, "raman_active": false, "kinetic_energy": "F 79%, Ga 21%", "motion": "stretches Ga–F antisymmetrically"}, {"frequency_cm-1": 475, "symmetry": "Au (∥ b)", "relative_intensity": 34, "raman_active": false, "kinetic_energy": "F 79%, Ga 21%", "motion": "stretches Ga–F antisymmetrically"}, {"frequency_cm-1": 488, "symmetry": "Bg", "relative_intensity": null, "raman_active": true, "kinetic_energy": "F 81%, Ga 19%", "motion": "stretches Ga–F antisymmetrically"}, {"frequency_cm-1": 488, "symmetry": "Ag", "relative_intensity": null, "raman_active": true, "kinetic_energy": "F 81%, Ga 19%", "motion": "stretches Ga–F antisymmetrically"}, {"frequency_cm-1": 491, "symmetry": "Bg", "relative_intensity": null, "raman_active": true, "kinetic_energy": "F 80%, Ga 20%", "motion": "stretches Ga–F antisymmetrically"}, {"frequency_cm-1": 491, "symmetry": "Ag", "relative_intensity": null, "raman_active": true, "kinetic_energy": "F 80%, Ga 20%", "motion": "stretches Ga–F antisymmetrically"}, {"frequency_cm-1": 495, "symmetry": "Bu (⊥ b)", "relative_intensity": 50, "raman_active": false, "kinetic_energy": "F 79%, Ga 21%", "motion": "stretches Ga–F antisymmetrically"}, {"frequency_cm-1": 496, "symmetry": "Au (∥ b)", "relative_intensity": 53, "raman_active": false, "kinetic_energy": "F 80%, Ga 20%", "motion": "stretches Ga–F antisymmetrically"}, {"frequency_cm-1": 507, "symmetry": "Bu (⊥ b)", "relative_intensity": 77, "raman_active": false, "kinetic_energy": "F 84%, Ga 15%", "motion": "stretches Ga–F antisymmetrically"}, {"frequency_cm-1": 537, "symmetry": "Ag", "relative_intensity": null, "raman_active": true, "kinetic_energy": "F 89%", "motion": "stretches Ga–F"}, {"frequency_cm-1": 537, "symmetry": "Au (∥ b)", "relative_intensity": 2, "raman_active": false, "kinetic_energy": "F 91%", "motion": "stretches Ga–F"}, {"frequency_cm-1": 545, "symmetry": "Bg", "relative_intensity": null, "raman_active": true, "kinetic_energy": "F 84%", "motion": "stretches Ga–F"}, {"frequency_cm-1": 559, "symmetry": "Bu (⊥ b)", "relative_intensity": 24, "raman_active": false, "kinetic_energy": "F 91%", "motion": "stretches Ga–F"}, {"frequency_cm-1": 569, "symmetry": "Au (∥ b)", "relative_intensity": 10, "raman_active": false, "kinetic_energy": "F 79%, Ga 20%", "motion": "stretches Ga–F antisymmetrically"}, {"frequency_cm-1": 583, "symmetry": "Ag", "relative_intensity": null, "raman_active": true, "kinetic_energy": "F 82%, Ga 17%", "motion": "stretches Ga–F"}, {"frequency_cm-1": 583, "symmetry": "Bg", "relative_intensity": null, "raman_active": true, "kinetic_energy": "F 82%, Ga 17%", "motion": "stretches Ga–F antisymmetrically"}]}, "structure": {"cell": {"a": 5.4, "b": 5.417, "c": 19.563, "beta": 103.68}, "sites": [["Ba", "4g", 0.1806, 0.2389, 0.4318], ["Ca", "2e", 0, 0.676, 0.25], ["Ca", "2f", 0.5, 0.2061, 0.25], ["Ga", "4g", 0.3203, 0.2268, 0.6193], ["F", "4g", 0.004, 0.2834, 0.942], ["F", "4g", 0.1525, 0.0255, 0.6773], ["F", "4g", 0.2325, 0.3688, 0.309], ["F", "4g", 0.2537, 0.4936, 0.6751], ["F", "4g", 0.3405, 0.0562, 0.064], ["F", "4g", 0.3756, 0.1317, 0.8163], ["F", "4g", 0.4699, 0.4102, 0.5611]], "relaxed_in": "r²SCAN", "starting_structure": "a calculated one from the Materials Project"}, "ground_state": {"method": "r²SCAN", "program": "dft", "energy_above_hull_meV_per_atom": 0, "magnetic_order": "none"}, "notes_on_the_results": {"notes": ["The second strongest line, at 236 cm⁻¹, is 84% as strong as the strongest, so a small error could make them change places.", "The Born charges, as means over directions and each element's atoms, are 2.65 for Ba, 2.40 for Ca, 2.93 for Ga and −1.14 for F. A line's dipole needn't follow from the mean Born charges, since their principal values run from −1.54 to −0.73 for F."]}, "run_times": {"this_property": ["r²SCAN DFPT Γ-point phonons, permittivity and Born charges with their ground state (40 atoms, 18 k-points, further k-points of its own for the field's response): 2.0 min on 16 vCPUs (AMD EPYC)."]}}